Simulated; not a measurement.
{"formula": "Ag2Ni3F8", "space_group": "C2/m", "property": "orbital make-up of the electronic states", "method": {"name": "r²SCAN+U (U = 2.4 eV on Ni), with Löwdin's projections of the states", "program": "our DFT code", "known_error": "In our tests on eleven compounds of Cr to Ni, VASP's U, which acts on other orbitals than our DFT code's, gave the d states 1 to 9 points more of the valence edge, in one made the lowest empty state another band's, and moved the d states' centre up by up to 0.4 eV and the anion's p down by up to 0.6 in the five where those were compared, while another choice of orbitals often changes a share by 10 to 60% of itself."}, "notes": ["Our DFT code projects the states on free atoms' orbitals, made orthogonal by Löwdin's method, and our own script averages over energy, so counts and shares are approximate.", "A shell's centre is the mean energy of the middle 80% of its filled states, over all its element's atoms, and its marks are the means around their 10% and 90% points. Its count includes its share of the bonds, so a formally empty shell has one too.", "What a shell has below the lowest energy that is counted, as in the 2s bands of N, O and F, is left out, so its count can be short.", "Energies are from the valence-band top, and states are counted down to −12 eV. A shell may have gaps between its marks, so its centre is a mean and needn't be a level. Weight in a distant band can pull a mark far out, and the centre too.", "The U lowers the filled states of the shell that it acts on and raises the empty ones, so these figures depend on its size.", "The shares of the highest filled and the lowest empty state are means over any states that are degenerate with them. Those within 0.3 eV can differ, since a flatter band nearby can outweigh that state.", "The remaining notes are on the crystal's structure and ground state.", "In our tests on five chlorides and bromides, the gap in r²SCAN with a U was up to 1.5 eV too narrow. We have tested no fluoride, whose gap may be several eV too narrow.", "r²SCAN+U can choose the wrong magnetic order, or give one to a crystal that really has none."], "caution": "Some of these results are doubtful; see the notes after them.", "values": {"filled_shells": {"Ag 4d": {"electrons_per_atom": 10.0, "centre_eV": -0.57, "lower_mark_eV": -2.1, "upper_mark_eV": -0.1}, "Ni 3d": {"electrons_per_atom": 8.2, "centre_eV": -2.78, "lower_mark_eV": -5.9, "upper_mark_eV": -1.5}, "F 2p": {"electrons_per_atom": 5.7, "centre_eV": -4.22, "lower_mark_eV": -6.0, "upper_mark_eV": -1.8}}, "shares_within_0.3_eV_of_the_valence_band_top_percent": {"Ag 4d": 81, "F 2p": 16, "Ni 3d": 3, "the rest": 1}, "shares_within_0.3_eV_of_the_conduction_band_bottom_percent": {"F 2p": 2, "Ag 4d": 1, "the rest": 97}, "shares_of_the_highest_filled_state_percent": {"Ag 4d": 76, "F 2p": 21, "Ni 3d": 3}, "shares_of_the_lowest_empty_state_percent": {"F 2p": 1, "Ag 4d": 1, "the rest": 99}, "other_spins_edge_below_the_valence_band_top_eV": 0.07, "other_spins_edge_above_the_conduction_band_bottom_eV": 0.11, "top_and_bottom_have_opposite_spins": false}, "structure": {"cell": {"a": 11.56, "b": 6.119, "c": 5.25, "beta": 71.99}, "sites": [["Ag", "4i", 0.2733, 0, 0.1621], ["Ni", "2a", 0, 0, 0], ["Ni", "4h", 0, 0.2567, 0.5], ["F", "4i", 0.0946, 0, 0.5998], ["F", "4i", 0.3985, 0, 0.4399], ["F", "8j", 0.0989, 0.2242, 0.1148]], "relaxed_in": "r²SCAN+U (U = 2.4 eV on Ni)", "starting_structure": "a calculated one from the Alexandria database"}, "ground_state": {"method": "r²SCAN+U", "program": "our DFT code", "energy_above_hull_meV_per_atom": 45, "magnetic_order": "ferromagnetic", "kind_of_order_is_decided_in_this_method": false}, "notes_on_the_results": {"notes": ["The rest of the states lies in shells that aren't named, such as most elements' outer s, or in no orbital, as between the atoms. At the conduction-band bottom it is so large that the named shells are a poor description. Most metals' empty p shells aren't projected on, so their neighbours' counts and shares take in part of that weight.", "The remaining notes are on the crystal's structure and ground state.", "The crystal's relaxation moved far from the starting structure.", "The magnetic order is undecided, since the lowest states are too close to rank with confidence.", "The gap depends on the order: in r²SCAN+U and on the same k-points, another state, with opposed spins and no net moment, has a gap that is 0.11 eV wider."]}, "run_times": {"this_property": ["Our DFT code, r²SCAN+U single point with density of states (13 atoms, 5×5×5 k-mesh, 11×11×11 k-mesh for the density of states, spin-polarised): 37 s on 16 vCPUs (AMD EPYC)."]}}